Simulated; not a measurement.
{"material": "amorphous SiO₂/largely crystalline HfO₂ with an oxide layer of 75% Sr and 25% Al", "family": "dipole layers between amorphous silica and largely crystalline hafnia", "design": {"dopant": "Al", "codopant": "Sr", "share": 75}, "added_cations_1e14_per_cm2": {"Al": 1.81, "Sr": 5.44}, "method": "Learned potentials made this structure. NEP89 quenched the two films, and PET-MAD relaxed them, and then, with every mass set to 25 u, melted the middle of the stack at 5000 K, held it at 3200 K for 4.5 ps, cooled it to 1400 K in 9 ps and then to 100 K, and relaxed it. r²SCAN at 500 eV (PAW, Γ point, dipole correction) then relaxed it for up to 12 steps, towards 0.12 eV/Å. Atoms tagged 0 stayed where the potentials put them, and those tagged 2 moved as one body. The undoped stacks' and crystalline oxides' values were calculated beforehand in the DFT code, with the same PAW files. A threshold shift is the vacuum step of a blank, which is the same stack with a layer of HfO₂, less this stack's.", "check_against_measurements": "This method missed its check: for six elements, differences between mean shifts were 0.32 V off, where 0.25 was allowed and predicting no change gives 0.44. That supports a large change's direction, and not its size. The other quantities are unchecked. Measured with Al alone, in other stacks: +40 mV for each 10¹⁴/cm² (Suarez-Segovia et al., IEEE Electron Device Letters), and +0.12 V for 0.56 nm of its oxide (Zheng et al., IEEE Transactions on Electron Devices, 2022). Measured with Sr alone, in other stacks: the most negative of five caps of unknown dose (Kirsch et al., Applied Physics Letters, 2008), whose shifts were 0.25 to 0.6 V in size (Sivasubramani et al., VLSI Symposium 2007).", "limits": "There is no silicon channel, gate metal or fixed charge, and the layer was put at the interface by hand. The potentials have no explicit long-range electrostatics. PET-MAD's energies favour large dipoles more than r²SCAN's do, so it probably exaggerates differences between layers. The slab's free faces can set its gap. The melt's height is fixed by an assumed volume for each oxide, which the added thickness mostly repeats.", "note": "This is one small glass. Its step scatters from glass to glass by 0.6 to 1.2 V, depending on the layer, so only the mean of many is a prediction. A state's shares are as the DFT code divides it among the atoms, and another division would give other shares.", "zero_of_the_shifts": "The blank only adds HfO₂ to HfO₂, which should shift nothing, yet its vacuum step lies 0.26 ± 0.05 V from that of the stack with no layer, for an unknown cause. So the zero of these shifts is unsure by about that much, and those from the blank were mostly more negative than the measured ones.", "threshold_shift_of_all_cells_V": {"mean": -0.864, "standard_error": 0.083, "cells": 128, "mean_from_the_stack_with_no_layer": -0.599}, "r2SCAN": {"vacuum_step_hafnia_less_silica_eV": -0.945, "slab_gap_eV": 4.099, "highest_filled_state_shares": {"O": 0.94, "Si": 0.01, "Hf": 0.03, "Sr": 0.0, "Al": 0.02}, "lowest_empty_state_shares": {"O": 0.41, "Si": 0.0, "Hf": 0.58, "Sr": 0.01, "Al": 0.0}, "threshold_shift_V": -0.91, "largest_force_left_eV_per_angstrom": 0.117, "dopants": {"Al": {"effective_coordination_number": 3.93, "oxygen_bond_angstrom": 1.758, "share_of_its_oxygens_on_Si": 0.5, "share_of_its_oxygens_on_Hf": 0.62}, "Sr": {"effective_coordination_number": 5.29, "oxygen_bond_angstrom": 2.573, "share_of_its_oxygens_on_Si": 0.43, "share_of_its_oxygens_on_Hf": 0.77}}, "Si_O_Si_bridges": 41, "oxygens_on_one_Si": 14, "O_O_bonds": 0}, "structure_from_the_learned_potentials": {"cell_angstrom": [10.5, 10.5, 29.0], "elements": "O O O O O O O O O O Si O O Si O Si O Si Si Si O O Si O Si Si O O O O O O O O O Si Si Si Si O O O O Si Si Si Si O O O O O O Si O Si Si Si O Si Si O O O Si O O O O O O O Hf O O Hf O O O Hf Hf O Hf O Hf Hf Hf Hf O Hf O O Hf O O O Hf Hf Hf O O O O O O O O O O O O Hf Hf O Hf Hf O O O Hf O O Hf O O O O O Hf O O O O O O Hf O O Hf O O O O Hf Sr O Al Sr O O Sr Sr O O Sr O O O O Al Sr", "tags": "00000010100110011001011100111000000101111111001101010010101110101011111111121122221111221121212211222221111222121122121111112121212212212211222211111111111111111", "positions_angstrom": [[5.554, 1.892, 6.31], [6.562, 4.452, 5.802], [10.26, 9.547, 7.747], [0.335, 1.472, 8.866], [4.855, 10.169, 7.674], [3.696, 0.195, 5.334], [9.662, 1.023, 15.007], [0.95, 10.071, 5.42], [1.494, 9.072, 12.783], [6.982, 8.707, 7.775], [5.445, 3.518, 6.604], [1.626, 7.546, 14.906], [5.195, 9.139, 12.771], [2.313, 3.588, 6.238], [0.058, 5.784, 8.013], [3.73, 6.714, 9.62], [2.877, 3.608, 11.951], [0.138, 5.9, 6.398], [1.889, 1.726, 8.47], [6.085, 3.852, 15.576], [4.656, 7.613, 8.58], [2.171, 6.914, 9.17], [0.6, 8.165, 13.795], [8.139, 3.858, 9.675], [2.177, 0.62, 5.794], [10.296, 10.442, 9.076], [5.689, 6.058, 12.825], [1.683, 1.155, 12.202], [9.21, 2.204, 11.568], [8.821, 9.131, 5.717], [3.919, 3.954, 6.146], [5.776, 3.847, 8.194], [0.394, 7.495, 6.049], [2.238, 0.575, 7.402], [6.264, 9.827, 5.534], [4.578, 8.999, 11.299], [7.304, 8.705, 6.162], [2.816, 2.166, 12.823], [0.846, 5.991, 9.387], [0.036, 6.879, 12.969], [8.851, 0.019, 9.761], [6.339, 5.664, 10.192], [3.994, 7.435, 11.078], [2.721, 3.838, 10.322], [7.601, 5.665, 6.244], [6.919, 4.729, 8.998], [9.088, 10.277, 14.158], [6.901, 0.826, 12.053], [7.612, 5.646, 7.866], [3.778, 5.055, 9.875], [9.173, 5.46, 5.798], [9.38, 10.205, 12.578], [2.057, 3.175, 7.785], [10.387, 9.056, 6.205], [0.858, 9.886, 10.234], [5.102, 0.3, 6.19], [6.746, 5.586, 11.782], [5.566, 8.991, 8.54], [1.289, 4.566, 10.041], [1.745, 10.152, 11.56], [8.59, 3.596, 11.231], [7.103, 7.134, 5.707], [8.069, 6.625, 11.983], [1.957, 2.213, 5.371], [9.65, 6.262, 11.778], [1.336, 4.87, 5.888], [3.274, 9.921, 11.071], [7.259, 4.065, 12.068], [2.782, 2.258, 9.789], [10.287, 6.724, 10.377], [4.232, 1.485, 12.938], [2.307, 2.638, 14.31], [2.777, 3.26, 16.155], [7.99, 1.922, 19.93], [8.314, 7.203, 20.017], [1.368, 7.152, 22.134], [4.872, 0.046, 15.533], [1.207, 1.904, 20.054], [8.368, 5.786, 23.61], [10.118, 4.486, 23.239], [4.871, 1.902, 22.137], [4.871, 5.783, 23.606], [6.304, 2.983, 18.994], [8.953, 9.608, 19.007], [2.869, 1.844, 19.027], [8.36, 5.024, 17.002], [6.616, 9.735, 23.236], [6.621, 4.49, 23.237], [5.054, 4.721, 19.205], [7.281, 0.03, 19.574], [6.617, 8.263, 21.844], [1.545, 7.193, 19.98], [1.367, 1.901, 22.138], [2.341, 3.9, 18.919], [1.367, 8.592, 23.659], [8.366, 0.533, 23.613], [5.811, 0.435, 13.592], [10.176, 7.87, 19.2], [10.116, 9.737, 23.237], [3.119, 3.012, 21.852], [10.118, 3.013, 21.851], [8.365, 8.592, 23.656], [4.872, 3.343, 23.663], [9.932, 8.9, 14.637], [9.997, 6.068, 18.222], [4.796, 2.016, 19.99], [7.271, 4.85, 15.107], [4.865, 0.533, 23.609], [10.118, 8.262, 21.847], [3.118, 8.264, 21.847], [1.777, 1.854, 17.12], [8.368, 7.151, 22.132], [3.164, 5.532, 19.494], [9.532, 6.045, 15.678], [4.867, 7.151, 22.132], [3.119, 4.486, 23.239], [4.165, 8.331, 17.708], [1.369, 5.782, 23.607], [0.608, 8.33, 17.511], [4.693, 6.62, 16.848], [6.603, 3.714, 17.13], [7.74, 4.552, 19.187], [0.762, 6.478, 16.542], [4.331, 2.313, 17.362], [8.369, 3.344, 23.663], [1.467, 4.687, 15.832], [10.116, 5.734, 21.651], [6.686, 1.071, 17.898], [8.368, 1.9, 22.139], [4.721, 7.055, 20.021], [1.368, 3.34, 23.666], [3.111, 0.485, 21.652], [6.652, 6.538, 17.518], [3.118, 5.736, 21.652], [10.114, 0.484, 21.653], [3.783, 8.958, 19.528], [4.868, 8.591, 23.66], [6.615, 0.485, 21.652], [6.645, 6.182, 19.536], [6.081, 2.295, 15.093], [1.365, 0.532, 23.611], [6.62, 5.735, 21.649], [6.621, 3.014, 21.849], [3.117, 9.738, 23.237], [7.045, 7.502, 14.309], [4.568, 4.532, 15.628], [5.534, 1.27, 16.534], [9.944, 0.989, 17.427], [5.657, 9.343, 10.117], [9.725, 4.639, 11.884], [3.485, 6.147, 13.455], [10.092, 3.374, 14.48], [2.742, 10.368, 18.687], [5.546, 9.622, 19.668], [2.79, 9.631, 16.226], [9.44, 3.424, 17.068], [7.515, 9.975, 14.496], [4.691, 7.361, 15.143], [2.833, 6.129, 17.582], [8.485, 0.603, 11.376], [10.248, 3.895, 19.535]]}, "structure_after_r2SCAN": {"cell_angstrom": [10.5, 10.5, 29.0], "elements": "O O O O O O O O O O Si O O Si O Si O Si Si Si O O Si O Si Si O O O O O O O O O Si Si Si Si O O O O Si Si Si Si O O O O O O Si O Si Si Si O Si Si O O O Si O O O O O O O Hf O O Hf O O O Hf Hf O Hf O Hf Hf Hf Hf O Hf O O Hf O O O Hf Hf Hf O O O O O O O O O O O O Hf Hf O Hf Hf O O O Hf O O Hf O O O O O Hf O O O O O O Hf O O Hf O O O O Hf Sr O Al Sr O O Sr Sr O O Sr O O O O Al Sr", "tags": "00000010100110011001011100111000000101111111001101010010101110101011111111121122221111221121212211222221111222121122121111112121212212212211222211111111111111111", "positions_angstrom": [[5.554, 1.892, 6.31], [6.562, 4.452, 5.802], [10.26, 9.547, 7.747], [0.335, 1.472, 8.866], [4.855, 10.169, 7.674], [3.696, 0.195, 5.334], [9.631, 1.012, 14.894], [0.95, 10.071, 5.42], [1.482, 9.092, 12.774], [6.982, 8.707, 7.775], [5.445, 3.518, 6.604], [1.568, 7.487, 14.819], [5.204, 9.123, 12.734], [2.313, 3.588, 6.238], [0.058, 5.784, 8.013], [3.712, 6.718, 9.604], [2.842, 3.626, 11.937], [0.138, 5.9, 6.398], [1.889, 1.726, 8.47], [6.001, 3.771, 15.43], [4.656, 7.613, 8.58], [2.148, 6.928, 9.178], [0.561, 8.165, 13.734], [8.136, 3.845, 9.656], [2.177, 0.62, 5.794], [10.296, 10.442, 9.076], [5.604, 5.994, 12.777], [1.673, 1.16, 12.187], [9.206, 2.196, 11.567], [8.821, 9.131, 5.717], [3.919, 3.954, 6.146], [5.776, 3.847, 8.194], [0.394, 7.495, 6.049], [2.238, 0.575, 7.402], [6.264, 9.827, 5.534], [4.562, 8.977, 11.278], [7.304, 8.705, 6.162], [2.813, 2.173, 12.799], [0.826, 6.0, 9.388], [-0.016, 6.908, 12.894], [8.837, 0.028, 9.718], [6.312, 5.649, 10.177], [3.973, 7.423, 11.065], [2.706, 3.843, 10.302], [7.601, 5.665, 6.244], [6.919, 4.729, 8.998], [9.052, 10.253, 14.08], [6.895, 0.834, 11.975], [7.612, 5.646, 7.866], [3.756, 5.057, 9.845], [9.173, 5.46, 5.798], [9.343, 10.151, 12.502], [2.057, 3.175, 7.785], [10.387, 9.056, 6.205], [0.851, 9.881, 10.227], [5.102, 0.3, 6.19], [6.697, 5.546, 11.767], [5.566, 8.991, 8.54], [1.271, 4.576, 10.045], [1.744, 10.158, 11.545], [8.57, 3.579, 11.212], [7.103, 7.134, 5.707], [8.003, 6.605, 11.96], [1.957, 2.213, 5.371], [9.583, 6.263, 11.742], [1.336, 4.87, 5.888], [3.265, 9.907, 11.051], [7.23, 4.031, 12.035], [2.78, 2.26, 9.783], [10.227, 6.717, 10.342], [4.232, 1.493, 12.804], [2.355, 2.615, 14.296], [2.674, 3.268, 16.192], [7.901, 1.767, 19.76], [8.201, 7.058, 19.844], [1.266, 6.978, 21.947], [4.808, -0.049, 15.389], [1.116, 1.813, 19.866], [8.266, 5.612, 23.423], [10.016, 4.313, 23.052], [4.769, 1.728, 21.95], [4.769, 5.609, 23.419], [6.198, 2.844, 18.816], [8.833, 9.467, 18.834], [2.793, 1.67, 18.87], [8.273, 4.926, 16.832], [6.514, 9.561, 23.049], [6.519, 4.316, 23.05], [4.955, 4.561, 19.064], [7.168, -0.112, 19.38], [6.515, 8.089, 21.657], [1.454, 7.009, 19.803], [1.265, 1.727, 21.951], [2.303, 3.737, 18.541], [1.265, 8.418, 23.472], [8.264, 0.36, 23.426], [5.788, 0.457, 13.496], [10.066, 7.738, 19.047], [10.014, 9.563, 23.05], [3.017, 2.838, 21.665], [10.016, 2.839, 21.664], [8.263, 8.418, 23.469], [4.77, 3.169, 23.476], [9.919, 8.91, 14.602], [9.891, 5.953, 18.058], [4.71, 1.843, 19.825], [7.188, 4.76, 14.957], [4.763, 0.359, 23.422], [10.016, 8.088, 21.66], [3.016, 8.09, 21.66], [1.748, 1.673, 16.946], [8.266, 6.977, 21.944], [3.068, 5.364, 19.303], [9.431, 5.986, 15.517], [4.765, 6.977, 21.945], [3.017, 4.313, 23.052], [4.026, 8.233, 17.538], [1.267, 5.608, 23.42], [0.509, 8.233, 17.395], [4.599, 6.542, 16.693], [6.528, 3.606, 16.972], [7.643, 4.423, 19.014], [0.651, 6.397, 16.387], [4.296, 2.221, 17.257], [8.267, 3.17, 23.476], [1.339, 4.628, 15.668], [10.014, 5.56, 21.464], [6.601, 0.942, 17.724], [8.266, 1.726, 21.951], [4.599, 6.892, 19.824], [1.266, 3.166, 23.479], [3.009, 0.311, 21.465], [6.556, 6.44, 17.36], [3.016, 5.562, 21.465], [10.012, 0.31, 21.466], [3.666, 8.806, 19.368], [4.766, 8.417, 23.473], [6.513, 0.311, 21.465], [6.541, 6.037, 19.359], [6.003, 2.213, 14.946], [1.263, 0.358, 23.424], [6.518, 5.561, 21.462], [6.519, 2.84, 21.662], [3.015, 9.564, 23.05], [6.89, 7.539, 14.216], [4.489, 4.454, 15.515], [5.45, 1.177, 16.385], [9.895, 0.877, 17.296], [5.653, 9.336, 10.113], [9.688, 4.643, 11.859], [3.378, 5.989, 13.375], [10.053, 3.319, 14.337], [2.614, 10.22, 18.544], [5.437, 9.458, 19.488], [2.693, 9.597, 16.055], [9.366, 3.339, 16.914], [7.482, 9.97, 14.426], [4.568, 7.283, 15.001], [2.763, 5.991, 17.405], [8.475, 0.599, 11.324], [10.118, 3.776, 19.369]]}, "run_times": ["melt and quench of 2 cells with the learned potential PET-MAD, 64 runs (161 atoms): 2,512 to 5,317 s each on 4 vCPUs (AMD EPYC, Intel Xeon).", "r²SCAN relaxation, 128 runs (161 atoms): 124 to 1,238 s each on 16 vCPUs (AMD EPYC, Intel Xeon).", "HSE06 single point, 4 runs (161 atoms): 548 to 778 s each on 16 vCPUs (AMD EPYC, Intel Xeon)."]}